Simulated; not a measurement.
{"formula": "LaMg4Rh2", "space_group": "P4_2/mnm", "property": "Bader charges", "method": {"name": "r²SCAN, with Bader's analysis of the density", "program": "our DFT code", "known_error": "In our tests on over 100 crystals, our DFT code's and VASP's mean charges of an element differed by 0.01 e in the median, and by about 0.3 e at most, in perchlorates, where our DFT code's match a calculation with all the electrons."}, "notes": ["A Bader charge is not an oxidation state: in a salt it's usually smaller, and in an alloy it also counts how the atoms share the space.", "Our own script averages the atoms' charges, and gives any maximum of the density on a bond between two like atoms of a non-metal or metalloid to those atoms.", "Electrons between the atoms, as in an electride, count as an atom's unless the density has a maximum there."], "values": {"mean_charges_e": {"La": 1.34, "Mg": 1.34, "Rh": -3.34}, "mean_basin_volumes_Å3": {"La": 23.1, "Mg": 8.3, "Rh": 43.5}}, "structure": {"cell": {"a": 8.523, "c": 3.95}, "sites": [["La", "2a", 0, 0, 0], ["Mg", "8i", 0.1609, 0.6026, 0], ["Rh", "4f", 0.32, 0.32, 0]], "relaxed_in": "r²SCAN", "starting_structure": "a calculated one from the Alexandria database"}, "ground_state": {"method": "r²SCAN", "program": "our DFT code", "energy_above_hull_meV_per_atom": 16, "magnetic_order": "none"}, "run_times": {"this_property": ["Our DFT code, r²SCAN single point with Bader charges (14 atoms, 288 k-points): 41 s on 4 vCPUs (AMD EPYC)."]}}